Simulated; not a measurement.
{"material": "GaN with Ca on 25% of the cation sites and Ge on 25% of the cation sites, stress-free", "series": ["GaN with 12 Ca on cation sites and 12 X on cation sites, in a cell of 48 formula units, stress-free: the element X changes", "GaN with 12 X on cation sites and 12 Ge on cation sites, in a cell of 48 formula units, stress-free: the element X changes", "GaN with n Ca on cation sites and n Ge on cation sites, in a cell of 48 formula units, stress-free: the number n changes"], "method": "Plane-wave PAW DFT in our DFT code, with static nuclei, in a neutral periodic cell of 48 formula units, Ga24Ca12Ge12N48. Structures were searched with the learned potential PET-MAD, which also proposed the steps, and relaxed on r²SCAN+rVV10's forces at the k-point (¼, ¼, ¼). Values in r²SCAN, PBEsol and LDA are each relaxed again in that functional, on its own lattice, and HSE06's are single points on the r²SCAN+rVV10 structures. Energies, gaps and charges are taken on four k-points that include Γ, after a search for lower electronic states, which also tries spin in the main method, and in the others if the gap is narrow. A gap is between the last filled and the first empty level there, a defect's included. The smooth cutoff is centred at 570 eV, or 510 eV in HSE06. The cell's size and c/a are free, and it keeps its hexagonal shape. The cations are in one fixed quasi-random arrangement. Coordinations are Hoppe's effective ones, with their weighted bond lengths. The dopants' and vacancies' sites aren't searched again in the reversed state, so it can differ in energy. Uniform reversal is a climbing elastic band on which the columns of atoms along c are held in step. The atoms are otherwise free. A barrier is its top over the starting state. That top wasn't tested for a second unstable direction, so a lower way may lie beside it. The polarisation is half the charge that a reversal moves along c, by Berry phases. Those phases, and the images' and the reversed state's energies, are at (¼, ¼, ¼). The steepest slope is the field along c at which the band's own path would run downhill throughout. Nothing is relaxed in a field, so it only estimates the intrinsic coercive field. Real films switch by nuclei and moving walls, at lower fields. The free path holds no atoms, and its barrier depends on the cell's size. It was searched with PET-MAD, on which its way between the saddles rests. The other methods have only the saddle that is highest in the main one.", "known_errors": ["The checks against measurements give mean differences, for r²SCAN+rVV10 unless another method is named. Our marks were set beforehand. A value's is in brackets, and changes between compositions or stresses have to be within 50% of their size, with 80% going the right way.", "The polarisation, against the remanent one of AlScN, AlBN, AlYN, AlGdN, GaScN and ZnMgO films: 7% off on 15 values (mark 10%); the changes are 37% off; 6 of 6 go the right way. This met our marks.", "The steepest slope of a uniform reversal's energy against its polarisation, in stress-free cells, against alloy films' coercive fields: 4.0 times as large on 9 values (mark 50%). This missed our marks. In clamped AlScN it's 6 times. Films switch by nuclei and moving walls.", "That slope's relative changes, against those of coercive fields: the changes are 39% off; 12 of 14 go the right way. This met our marks.", "Barriers have no measured values. Other dopants weren't checked, nor the effects of vacancies.", "VASP's r²SCAN+rVV10 differs by 1% on 6 barriers (of 228 meV per formula unit on average).", "In undoped crystals, on 24 barriers (of 409 meV per formula unit on average), the differences from the RPA are 3% for r²SCAN+rVV10, 4% for r²SCAN, 8% for PBEsol, 4% for LDA and 2% for HSE06.", "The free path is searched twice, the second time harder, and the lower sound one is kept. ", "Our DFT code warns that the Berry phases' mesh is coarse, but 2×2×4 k-points changed 7 polarisations by 0.2% at most.", "Another quasi-random arrangement of the dopants changed 12 uniform barriers by 4% on average, and 19 meV per formula unit at most."], "starting_state": {"r²SCAN+rVV10": {"a_A": 3.322, "c_A": 5.277, "c_over_a": 1.588, "mean_u": 0.3834, "least_and_most_buckling_of_a_column_A": [0.26, 0.81], "volume_per_cation_site_A3": 25.22, "by_element": {"Ga": {"coordination": 3.8, "bond_A": 1.956, "bader_charge_e": 1.64}, "Ca": {"coordination": 4.0, "bond_A": 2.283, "bader_charge_e": 1.46}, "Ge": {"coordination": 3.7, "bond_A": 1.871, "bader_charge_e": 2.01}, "N": {"coordination": 3.2, "bond_A": 1.945, "bader_charge_e": -1.68}}}, "gap_eV": {"r²SCAN+rVV10": 1.07, "HSE06": 1.9}}, "uniform_reversal": {"by the layered hexagonal structure": {"motion": "Each buckled layer flattens, and buckles the other way.", "barrier_meV_per_formula_unit": {"r²SCAN+rVV10": 340.4, "r²SCAN": 348.4, "PBEsol": 307.5, "LDA": 311.5, "HSE06": 353.3}, "polarisation_uC_per_cm2": {"r²SCAN+rVV10": 118.5, "r²SCAN": 118.0, "PBEsol": 118.3, "LDA": 120.7}, "steepest_slope_as_a_field_there_and_back_MV_per_cm": {"r²SCAN+rVV10": [35.8, 36.8], "r²SCAN": [36.2, 37.7], "PBEsol": [33.0, 33.1], "LDA": [33.2, 33.5]}, "reversed_state's_energy_meV_per_formula_unit": {"r²SCAN+rVV10": 8.3, "r²SCAN": 8.9, "PBEsol": 8.0, "LDA": 7.1}, "r²SCAN+rVV10": {"anions'_mean_travel_against_the_cations_A": 1.231, "effective_charge_of_an_anion_over_that_travel_e": -3.03, "images": {"charge_switched_uC_per_cm2": [0.0, 3.8, 10.5, 23.0, 45.2, 77.6, 116.9, 158.8, 192.4, 213.5, 225.5, 232.7, 237.0], "energy_meV_per_formula_unit": [0.0, 10.2, 46.7, 115.2, 210.3, 302.1, 339.9, 302.1, 216.2, 128.0, 60.5, 20.6, 8.3], "largest_force_left_eV_per_A": 0.04}}, "top": {"r²SCAN+rVV10": {"a_A": 3.487, "c_A": 4.658, "c_over_a": 1.336, "mean_u": 0.5007, "least_and_most_buckling_of_a_column_A": [-0.03, 0.03], "volume_per_cation_site_A3": 24.53, "by_element": {"Ga": {"coordination": 3.7, "bond_A": 1.979, "bader_charge_e": 1.64}, "Ca": {"coordination": 4.7, "bond_A": 2.305, "bader_charge_e": 1.44}, "Ge": {"coordination": 3.8, "bond_A": 1.906, "bader_charge_e": 2.01}, "N": {"coordination": 3.3, "bond_A": 1.977, "bader_charge_e": -1.69}}}, "gap_eV": {"r²SCAN+rVV10": 0.8, "HSE06": 1.59}}}}, "lowest_free_path_found": {"search": "PET-MAD relaxed 10 paths, towards 1 reversed state. The one that was kept, by its r²SCAN+rVV10 top, began as the route by the layered hexagonal structure, taken by single columns. It has 17 high summits in PET-MAD, of which r²SCAN+rVV10 refined 1.", "barrier_meV_per_formula_unit": {"r²SCAN+rVV10": 60.6, "r²SCAN": 60.7, "PBEsol": 58.5, "LDA": 59.2, "HSE06": 61.1}, "r²SCAN+rVV10": {"barrier_eV_per_cell": 2.91, "barrier_over_the_lowest_uniform_one": 0.18, "columns_at_the_top": {"under a fifth of the way": 2, "on their way": 2, "over four fifths of the way": 20}}, "top": {"r²SCAN+rVV10": {"a_A": 3.346, "c_A": 5.205, "c_over_a": 1.556, "mean_u": 0.5874, "least_and_most_buckling_of_a_column_A": [-0.79, 0.6], "volume_per_cation_site_A3": 25.23, "by_element": {"Ga": {"coordination": 3.8, "bond_A": 1.953, "bader_charge_e": 1.64}, "Ca": {"coordination": 4.1, "bond_A": 2.3, "bader_charge_e": 1.46}, "Ge": {"coordination": 3.8, "bond_A": 1.872, "bader_charge_e": 2.02}, "N": {"coordination": 3.2, "bond_A": 1.943, "bader_charge_e": -1.69}}}, "gap_eV": {"r²SCAN+rVV10": 1.05, "HSE06": 1.85}}}, "changes": {"from": "GaN, stress-free", "the barrier to uniform reversal by the layered hexagonal structure, in meV per formula unit": {"r²SCAN+rVV10": -149.8, "r²SCAN": -147.0, "PBEsol": -160.6, "LDA": -175.5, "HSE06": -136.4, "methods_agree_on_the_sign": "yes"}, "the barrier on the lowest free path found, in meV per formula unit": {"r²SCAN+rVV10": -65.6, "r²SCAN": -59.3, "PBEsol": -60.0, "LDA": -67.4, "HSE06": -55.3, "methods_agree_on_the_sign": "yes"}, "the polarisation that reverses by the layered hexagonal structure, in μC/cm²": {"r²SCAN+rVV10": -15.7, "r²SCAN": -15.5, "PBEsol": -15.4, "LDA": -15.9, "methods_agree_on_the_sign": "yes"}}, "r²SCAN+rVV10_structure_at_the_top_by_the_layered_hexagonal_structure": {"cell_A": [[10.461, 0.0, 0.0], [0.0, 12.079, 0.0], [0.0, 0.0, 9.317]], "fractional_positions": {"Ga": "0.9925 0.0007 0.9819; 0.1638 0.2509 0.9770; 0.9875 0.9967 0.4542; 0.1692 0.2495 0.4610; 0.9915 0.1713 0.7135; 0.1502 0.4136 0.7166; 0.9882 0.6589 0.2299; 0.9965 0.5018 0.4665; 0.9843 0.6591 0.7072; 0.3489 0.1745 0.2300; 0.5100 0.4154 0.2220; 0.5056 0.2538 0.4900; 0.5085 0.9362 0.2199; 0.5159 0.9133 0.7228; 0.8387 0.2600 0.9656; 0.6763 0.0008 0.4643; 0.8348 0.2492 0.4735; 0.6810 0.1656 0.7180; 0.8358 0.4192 0.7072; 0.6703 0.4968 0.9567; 0.8201 0.9185 0.1991; 0.6681 0.5049 0.4861; 0.8230 0.7594 0.4635; 0.6813 0.6770 0.7264", "Ca": "0.9949 0.1657 0.2215; 0.1628 0.4188 0.2241; 0.1727 0.9046 0.2217; 0.1545 0.9124 0.7168; 0.3354 0.0006 0.9714; 0.3419 0.9972 0.4693; 0.3315 0.1704 0.7180; 0.5118 0.4209 0.7213; 0.3270 0.4922 0.9594; 0.3401 0.6767 0.7039; 0.6583 0.0138 0.9705; 0.8375 0.7460 0.9721", "Ge": "0.9955 0.4932 0.9727; 0.1671 0.7419 0.9703; 0.1289 0.7506 0.4741; 0.5103 0.2606 0.9550; 0.4941 0.7432 0.9982; 0.3399 0.6472 0.2528; 0.3365 0.4904 0.4889; 0.5184 0.7447 0.4499; 0.6653 0.1824 0.2243; 0.8193 0.4224 0.2334; 0.6663 0.6561 0.2161; 0.8340 0.9259 0.7345", "N": "0.9791 0.9821 0.2083; 0.1862 0.2397 0.2339; 0.9922 0.1621 0.4763; 0.1600 0.4282 0.4751; 0.9756 0.0130 0.7226; 0.1405 0.2580 0.7040; 0.9984 0.1696 0.9600; 0.1360 0.4080 0.9592; 0.9658 0.5018 0.2081; 0.1724 0.7059 0.2736; 0.9741 0.6641 0.4512; 0.1375 0.9024 0.4650; 0.9887 0.5024 0.7314; 0.1396 0.7257 0.6728; 0.0282 0.6491 0.9866; 0.1450 0.8872 0.9704; 0.3548 0.0160 0.2215; 0.5117 0.2562 0.2167; 0.3434 0.1896 0.4687; 0.5074 0.4185 0.4670; 0.3595 0.9784 0.7229; 0.5300 0.2409 0.7350; 0.3450 0.2006 0.9793; 0.5217 0.4129 0.9811; 0.3552 0.4977 0.2451; 0.4999 0.7208 0.2267; 0.3679 0.6563 0.4627; 0.5322 0.8945 0.4305; 0.3135 0.4879 0.6999; 0.5333 0.7583 0.7272; 0.3268 0.6814 0.9981; 0.5114 0.8879 0.0128; 0.6745 0.0212 0.2311; 0.8136 0.2716 0.2279; 0.6676 0.1709 0.4549; 0.8338 0.4197 0.4653; 0.6749 0.0021 0.7034; 0.8304 0.2589 0.7137; 0.6719 0.1965 0.9904; 0.8339 0.4249 0.9763; 0.6700 0.5015 0.2324; 0.8163 0.7499 0.2241; 0.6704 0.6650 0.4477; 0.8306 0.9162 0.4809; 0.6938 0.5209 0.7130; 0.8376 0.7585 0.7098; 0.6414 0.6522 0.9946; 0.8384 0.9254 0.9504"}}, "run_times": ["one route's r²SCAN+rVV10 relaxations and elastic bands in our DFT code, with starts and steps from PET-MAD (96 atoms): 1,032 s on 8 vCPUs (AMD EPYC 9755).", "a search for paths with PET-MAD, and its r²SCAN+rVV10 saddles in our DFT code, 2 runs (96 atoms): 3,018 to 4,787 s each on 16 vCPUs (AMD EPYC 9755, Intel Xeon 6975P-C).", "r²SCAN+rVV10 single points in our DFT code, with a search for lower electronic states and Bader charges (96 atoms): 793 s on 8 vCPUs (AMD EPYC 9755).", "the phases, bands and saddle relaxed again in r²SCAN, in our DFT code, with steps from PET-MAD (96 atoms): 1,048 s on 8 vCPUs (AMD EPYC 9755).", "r²SCAN single points in our DFT code, with a search for lower electronic states (96 atoms): 141 s on 8 vCPUs (AMD EPYC 9755).", "the phases, bands and saddle relaxed again in PBEsol, in our DFT code, with steps from PET-MAD (96 atoms): 558 s on 8 vCPUs (AMD EPYC 9755).", "PBEsol single points in our DFT code, with a search for lower electronic states (96 atoms): 528 s on 8 vCPUs (AMD EPYC 9755).", "the phases, bands and saddle relaxed again in LDA, in our DFT code, with steps from PET-MAD (96 atoms): 641 s on 8 vCPUs (AMD EPYC 9755).", "LDA single points in our DFT code, with a search for lower electronic states (96 atoms): 285 s on 8 vCPUs (AMD EPYC 9755).", "HSE06 single points in our DFT code, with a search for lower electronic states (96 atoms): 133 s on one H100.", "r²SCAN+rVV10 single points in our DFT code, with a search for lower electronic states and Berry phases (96 atoms): 255 s on 8 vCPUs (AMD EPYC 9755).", "r²SCAN single points in our DFT code, with a search for lower electronic states and Berry phases (96 atoms): 206 s on 8 vCPUs (AMD EPYC 9755).", "PBEsol single points in our DFT code, with a search for lower electronic states and Berry phases (96 atoms): 160 s on 8 vCPUs (AMD EPYC 9755).", "LDA single points in our DFT code, with a search for lower electronic states and Berry phases (96 atoms): 311 s on 8 vCPUs (AMD EPYC 9755)."]}